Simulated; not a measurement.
{"formula": "Li2Ca2Si5O13", "space_group": "P-1", "property": "Bader charges", "method": {"name": "r²SCAN, with Bader's analysis of the density", "program": "our DFT code", "known_error": "In our tests on over 100 crystals, our DFT code's and VASP's mean charges of an element differed by 0.01 e in the median, and by about 0.3 e at most, in perchlorates, where our DFT code's match a calculation with all the electrons."}, "notes": ["Sites are numbered by element in the order of the structure's list, and are given only where an element's atoms differ by 0.05 e or more.", "A Bader charge is not an oxidation state: in a salt it's usually smaller, and in an alloy it also counts how the atoms share the space.", "Our own script averages the atoms' charges, and gives any maximum of the density on a bond between two like atoms of a non-metal or metalloid to those atoms.", "The remaining notes are on the crystal's structure and ground state.", "The gap in r²SCAN is typically 20 to 30% too narrow, by our tests."], "values": {"mean_charges_e": {"Li": 0.91, "Ca": 1.64, "Si": 3.34, "O": -1.67}, "charges_of_unlike_sites_e": {"O1": -1.66, "O2": -1.7, "O3": -1.63, "O4": -1.7, "O5": -1.71, "O6": -1.7, "O7": -1.61, "O8": -1.65, "O9": -1.69, "O10": -1.64, "O11": -1.66, "O12": -1.7, "O13": -1.7}, "mean_basin_volumes_Å3": {"Li": 3.3, "Ca": 12.2, "Si": 2.8, "O": 17.2}}, "structure": {"cell": {"a": 7.506, "b": 7.746, "c": 10.197, "alpha": 83.34, "beta": 68.76, "gamma": 75.87}, "sites": [["Li", "2i", 0.1641, 0.406, 0.248], ["Li", "2i", 0.1808, 0.0759, 0.3646], ["Ca", "2i", 0.0237, 0.1678, 0.105], ["Ca", "2i", 0.4504, 0.8558, 0.8925], ["Si", "2i", 0.1481, 0.2289, 0.7631], ["Si", "2i", 0.2167, 0.6909, 0.5392], ["Si", "2i", 0.2636, 0.7665, 0.2353], ["Si", "2i", 0.3162, 0.4504, 0.9087], ["Si", "2i", 0.3661, 0.2997, 0.4601], ["O", "2i", 0.0267, 0.7629, 0.6691], ["O", "2i", 0.0737, 0.6917, 0.2434], ["O", "2i", 0.1588, 0.059, 0.8682], ["O", "2i", 0.1975, 0.3958, 0.8161], ["O", "2i", 0.2194, 0.8229, 0.3979], ["O", "2i", 0.2198, 0.4961, 0.4935], ["O", "2i", 0.2534, 0.661, 0.9262], ["O", "2i", 0.2786, 0.3283, 0.0515], ["O", "2i", 0.2941, 0.1768, 0.6034], ["O", "2i", 0.2968, 0.9427, 0.1386], ["O", "2i", 0.3497, 0.2232, 0.3282], ["O", "2i", 0.413, 0.6847, 0.5698], ["O", "2i", 0.4478, 0.6, 0.1885]], "relaxed_in": "r²SCAN", "starting_structure": "a calculated one from the Materials Project"}, "ground_state": {"method": "r²SCAN", "program": "our DFT code", "energy_above_hull_meV_per_atom": 5, "magnetic_order": "none"}, "run_times": {"this_property": ["Our DFT code, r²SCAN single point with Bader charges (44 atoms, 80 k-points): 41 s on 16 vCPUs (AMD EPYC)."]}}